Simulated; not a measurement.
{"formula": "BaCa3(CO3)4", "space_group": "R32", "property": "piezoelectric response", "method": {"name": "r²SCAN, from the Berry phases and stresses of strained cells, the Born charges and the vibrations at Γ, at 0 K", "program": "dft", "known_error": "In our tests of r²SCAN on three crystals like wurtzite, d₃₃ was 2 to 20% from the measured one, and a soft crystal's coefficients, or those whose electrons' and atoms' parts largely cancel, can be much further off."}, "notes": ["The remaining notes are on the crystal's structure and ground state.", "The gap in r²SCAN is typically 20 to 30% too narrow, by our tests."], "values": {"largest_longitudinal_e_C_per_m2": null, "largest_longitudinal_d_pC_per_N": null, "largest_shear_d_pC_per_N": null, "size_of_hydrostatic_d_pC_per_N": null, "largest_longitudinal_g_mV_m_per_N": null, "largest_thickness_coupling_k2_percent": null, "largest_shear_thickness_coupling_k2_percent": null, "largest_clamped_film_e31f_C_per_m2": null, "largest_harvesting_figure_GPa": null, "e_C_per_m2": null, "d_pC_per_N": null}, "structure": {"cell": {"a": 10.248, "c": 8.893}, "sites": [["Ba", "3a", 0, 0, 0], ["Ca", "9d", 0.5388, 0, 0], ["C", "3b", 0, 0, 0.5], ["C", "9e", 0.4599, 0, 0.5], ["O", "9e", 0.5864, 0, 0.5], ["O", "9e", 0.8742, 0, 0.5], ["O", "18f", 0.003, 0.2089, 0.8165]], "relaxed_in": "r²SCAN", "starting_structure": "a calculated one from the Alexandria database"}, "ground_state": {"method": "r²SCAN", "program": "dft", "energy_above_hull_meV_per_atom": 21, "magnetic_order": "none"}, "notes_on_the_results": {"notes": ["No reliable coefficients were found. A vibration at Γ is imaginary, at 44i cm⁻¹, so in r²SCAN the crystal would distort, unless zero-point motion or heat holds it. The response to a strain is given only at a minimum. That vibration's kinetic energy is 54% O, 32% Ba and 11% Ca. Moving the atoms along the vibration at 44i cm⁻¹ would lower the space group to R3."]}, "run_times": {"this_property": ["r²SCAN DFPT Γ-point phonons, permittivity and Born charges with their ground state (20 atoms, 54 k-points, further k-points of its own for the field's response): 68 s on 16 vCPUs (Intel Xeon)."]}}